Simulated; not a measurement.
{"formula": "KTlBe2F8", "space_group": "C2/m", "property": "band gap", "method": {"name": "HSE06, without phonons or spin–orbit coupling, but for the values that name the coupling", "program": "dft"}, "notes": ["The change that spin–orbit coupling makes to the gap is from HSE06 made self-consistent with it.", "Coordinates of k are in the reciprocal axes of the conventional cell."], "structure": {"cell": {"a": 8.055, "b": 5.414, "c": 8.068, "beta": 94.12}, "sites": [["K", "2a", 0, 0, 0], ["Tl", "2c", 0, 0, 0.5], ["Be", "4i", 0.3815, 0, 0.7195], ["F", "4i", 0.267, 0, 0.5512], ["F", "4i", 0.3004, 0, 0.8773], ["F", "8j", 0.006, 0.2632, 0.2967]], "relaxed_in": "r²SCAN", "starting_structure": "a calculated one from the Alexandria database"}, "values": {"band_gap_eV": 5.14, "gap_type": "indirect", "valence_top_at": "zone-boundary point k = (0, 0, 0.5)", "conduction_bottom_at": "Γ", "least_direct_gap_eV": 5.21, "least_direct_gap_at": "Γ", "band_gap_with_spin_orbit_eV": 5.15, "least_direct_gap_with_spin_orbit_eV": 5.22}, "ground_state": {"method": "r²SCAN", "program": "dft", "energy_above_hull_meV_per_atom": 47, "band_gap_eV": 3.69, "band_gap_with_spin_orbit_eV": 3.7, "magnetic_order": "none"}, "notes_on_the_results": {"on_the_method": {"known_error": "In our tests on ten ionic halides to which it gave 4 to 6 eV, HSE06 was 1.1 to 2.6 eV narrower than the measured band gap."}}, "run_times": {"this_property": ["HSE06 single point with band energies, 2 runs (12 atoms): 11 s (30 k-points, bands at 5 k-points) and 11 s (18 k-points, bands at 1 k-point) on 16 vCPUs (Intel Xeon).", "HSE06+SOC single point with band energies (12 atoms, 18 k-points, bands at 1 k-point): 51 s on 16 vCPUs (Intel Xeon).", "Together these used 19 vCPU-minutes."]}}